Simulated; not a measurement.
{"material": "amorphous In₅₃Al₃₀Ga₁₁Si₆ oxide", "nominal_atomic_percent": {"Al": 11.86, "Ga": 4.35, "In": 20.95, "O": 60.47, "Si": 2.37}, "how_its_cells_were_made": "The learned potential PET-MAD-S 1.6 cooled 6 melts of about 102 atoms (starting temperature 3300 to 3700 K) at 73 to 80 K/ps, with its pressure corrected to DFT's, to 45% of their starting temperature, and then to 300 K in a few ps. VASP, in r²SCAN+rVV10 without spin, then relaxed each glass's atoms and volume at 0 K. Springs kept the hot anions from pairing. So fast a quench leaves more disorder than a real glass has, and the composition may really crystallise or unmix.", "cell": "Number 6 of 6. One cell's values scatter about the glass's.", "atoms_in_the_cell": {"Al": 12, "Ga": 5, "In": 21, "O": 61, "Si": 2}, "structure": {"method": "A learned potential's quench, last relaxed in r²SCAN+rVV10 by our DFT code.", "cubic_cell_side_angstrom": 10.747, "positions_angstrom": {"Al": [[9.38, 10.18, 5.35], [8.83, 6.81, 8.37], [6.11, 10.49, 2.18], [7.38, 8.87, 7.48], [9.56, 1.17, 8.2], [0.7, 3.96, 4.71], [4.96, 2.48, 6.51], [0.42, 9.57, 2.22], [5.52, 10.69, 8.49], [8.53, 9.27, 10.05], [7.87, 6.23, 0.33], [8.8, 3.7, 1.38]], "Ga": [[9.27, 6.18, 5.49], [4.97, 7.79, 3.57], [2.3, 10.71, 9.04], [0.38, 5.42, 0.62], [6.64, 2.27, 3.45]], "In": [[8.72, 2.79, 5.95], [7.25, 3.76, 9.07], [3.69, 8.75, 0.6], [8.36, 8.45, 2.7], [4.78, 5.68, 0.62], [7.01, 5.53, 3.37], [0.06, 4.29, 8.37], [2.46, 6.14, 6.08], [0.57, 2.02, 0.1], [3.56, 4.31, 8.46], [5.75, 10.17, 5.37], [4.3, 1.97, 0.42], [10.07, 1.4, 3.09], [3.32, 0.58, 3.23], [2.14, 9.38, 5.23], [4.09, 7.95, 8.14], [3.9, 3.93, 3.56], [1.54, 1.71, 6.34], [7.49, 1.0, 10.66], [0.36, 8.6, 7.52], [6.17, 5.62, 6.42]], "O": [[5.3, 4.61, 2.31], [3.04, 0.66, 5.27], [3.34, 2.39, 2.25], [1.58, 10.68, 7.39], [9.15, 8.72, 8.23], [9.51, 10.13, 3.51], [4.43, 10.45, 1.49], [1.82, 5.19, 7.8], [8.21, 2.3, 7.89], [5.57, 0.9, 6.94], [4.28, 6.05, 7.23], [1.14, 9.2, 9.39], [6.61, 5.22, 10.41], [2.39, 4.42, 4.83], [0.02, 9.12, 5.59], [8.3, 2.88, 10.68], [7.76, 3.71, 2.79], [6.4, 1.53, 1.66], [7.01, 9.82, 9.03], [4.01, 7.16, 10.04], [0.22, 2.13, 8.66], [10.59, 7.86, 2.81], [0.43, 6.82, 10.13], [5.56, 0.68, 3.73], [1.7, 10.06, 3.32], [5.66, 1.36, 9.66], [10.32, 3.0, 1.81], [8.9, 5.07, 8.75], [8.24, 7.06, 4.31], [8.19, 7.47, 9.96], [2.46, 1.23, 10.32], [5.74, 3.81, 7.55], [4.27, 7.31, 1.97], [10.66, 3.66, 6.28], [4.14, 8.97, 4.68], [7.98, 4.76, 5.6], [7.23, 6.91, 1.79], [0.21, 0.45, 1.45], [5.55, 9.09, 7.23], [9.84, 0.81, 6.44], [1.92, 7.2, 4.35], [6.38, 9.06, 3.3], [5.39, 6.25, 4.56], [1.64, 8.68, 1.06], [3.98, 9.89, 9.2], [10.14, 6.62, 7.04], [9.93, 8.91, 0.51], [0.89, 4.05, 10.33], [7.36, 7.06, 7.36], [3.3, 2.72, 7.11], [5.44, 3.1, 4.85], [1.36, 5.74, 2.12], [9.27, 5.35, 0.97], [7.79, 9.7, 5.95], [8.23, 1.64, 4.31], [4.06, 3.94, 10.39], [9.21, 0.25, 9.66], [7.47, 9.89, 1.01], [2.35, 8.06, 6.96], [0.75, 2.26, 4.32], [10.64, 5.52, 4.25]], "Si": [[0.57, 8.33, 10.64], [0.78, 6.65, 3.33]]}}, "density": {"method": "The volume that VASP's r²SCAN+rVV10 gave after the learned potential's quench.", "known_error": "It was 4% from the measured density (root mean square) in 45 oxide glasses and dense films.", "g_per_cm3": 5.51}, "thermal_conductivity": {"method": "Calculated by the harmonic theory of Allen and Feldman, in r²SCAN+rVV10 without spin, by our plane-wave PAW DFT code. That relaxed the cell's atoms again at its volume, to 0.003 eV/Å, and found its force constants by perturbation theory, at 500 eV and Γ. They were interpolated to 4×4×4 wavevectors, with the long-ranged forces of the Born charges. A mode's diffusivity sums its couplings to the others by the heat flux, and we gave that sum's delta function a Gaussian's standard deviation of 1.2 meV, which is four spacings of the lower half of the modes. The modes have Bose–Einstein statistics, and the structure is frozen at every temperature. Anharmonicity, the long free paths of sound waves, any electrons' heat and a film's interfaces are left out.", "known_error": "It usually reads low, and it failed its check on films. For about 55 bulk oxide glasses at room temperature, it gave a median 0.8 of the measured value, and 0.65 to 1.1 for eight in ten. About a quarter of those were measured as diffusivities, which we multiplied by our own heat capacities. For 19 oxide and nitride films the median was 0.8 too, but that range was 0.5 to 1.6, and it predicted the changes between one laboratory's films no better than assuming none. In–Zn and In–Ga–Zn oxides read 0.45 to 0.75, and no oxide of Hf or Zr could be checked. Other temperatures are nearly unchecked, and the cold values can be much lower still, as Si₃N₄'s was at 100 K.", "at_300_k_w_per_m_k": 0.79, "along_x_y_and_z_at_300_k_w_per_m_k": [0.682, 0.826, 0.864], "by_temperature_w_per_m_k": {"100 K": 0.422, "150 K": 0.564, "200 K": 0.665, "250 K": 0.738, "300 K": 0.79, "400 K": 0.856, "500 K": 0.892, "600 K": 0.914}}, "dielectric_response": {"method": "Perturbation theory in r²SCAN+rVV10 by our DFT code, on a shifted 2×2×2 mesh, with the ions' part from the harmonic modes at Γ. One soft mode can dominate that part in a cell.", "known_error": "These weren't themselves checked against measurements. In 356 oxide cells both constants were a median 2% above those of a method in VASP, whose static constant erred by about 25% against measured oxides. That one was 1.6 to 1.8 times too high for five of nine films with much La or Zr, and only 0.4 to 0.6 of the four highest measured constants, those of Nb₂O₅, SrTa₂O₆, LaLuO₃ and a bismuth borate.", "electronic_dielectric_constant": 3.72, "static_dielectric_constant": 13.0, "mean_born_charges_e": {"Al": 2.81, "Ga": 2.9, "In": 3.22, "O": -2.01, "Si": 3.26}}, "run_times": ["r²SCAN+rVV10 relaxation, perturbation theory with a field and Allen–Feldman sums in our DFT code (101 atoms): 647 s on 16 vCPUs (AMD EPYC)."]}